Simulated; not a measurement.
{"formula": "LaPt2Al", "space_group": "P6_3/mmc", "property": "relaxed structure and formation energy", "method": {"name": "r²SCAN", "program": "our DFT code", "known_error": "On alloys and other crystals with few anions or none in our tests, it missed measured formation enthalpies by 0.05 eV per atom and volumes by 1.5% on average. Its competing phases and elements may have used any of our builds. Put on one zero, their energies agreed within 0.13 meV per atom in nine of ten, but about one magnetic run in fifty ended in another state."}, "notes": ["A learned potential took the relaxation's first steps, and DFT finished it. No distortion of lower symmetry was looked for, except any that an order of spins or orbitals brings, so the crystal may be unstable against one.", "The values with spin–orbit coupling rest on a further run, with no atom moved. All the others leave it out. In our tests on six compounds, our DFT code and VASP differed by 0.01 eV per atom on average in the coupling's effect on the formation energy.", "The hull is built from a list of measured and predicted phases of these elements, in the same method. Most of those were relaxed by a learned potential and then loosely by DFT, which in a few left the potential's cell as it was.", "In our tests the cohesive energies of 22 transition metals missed by 0.4 eV per atom on average, and a compound carries its elements' errors in proportion.", "The states at the Fermi level are averaged over about 0.1 eV.", "The formation energy is relative to double hcp La, fcc Pt and fcc Al."], "values": {"formation_energy_eV_per_atom": -1.195, "energy_above_hull_meV_per_atom": 35, "cohesive_energy_eV_per_atom": 5.92, "band_gap_eV": 0.0, "states_at_fermi_level_per_eV_per_atom": 0.46, "unenhanced_sommerfeld_coefficient_mJ_per_K2_per_mol_of_atoms": 1.09, "density_g_per_cm3": 11.08, "volume_Å3_per_atom": 20.84, "magnetic_order": "none", "formation_energy_with_spin_orbit_eV_per_atom": -1.165, "band_gap_with_spin_orbit_eV": 0.0, "states_at_fermi_level_with_spin_orbit_per_eV_per_atom": 0.46, "dimensions_of_bonding": 3, "is_polar": false, "nearest_neighbours_Å": {"Pt–Al": 2.6, "La–Pt": 3.14}, "neighbours": {"La": "8 Pt (6 at 3.14 and 2 at 3.20 Å) and 6 Al at 3.57 Å", "Pt": "3 Al at 2.60 Å, 3 Pt at 2.84 Å and 4 La (3 at 3.14 and 1 at 3.20 Å)", "Al": "6 Pt at 2.60 Å and 6 La at 3.57 Å [distorted icosahedron]"}, "lowest_mixture_of_other_formulas": [{"formula": "LaPt3Al2", "space_group": "P6/mmm", "share_of_atoms": 0.75, "formation_energy_eV_per_atom": -1.191, "structure_is_from": "the Materials Project"}, {"formula": "LaPt", "space_group": "Cmcm", "share_of_atoms": 0.25, "formation_energy_eV_per_atom": -1.273, "structure_is_from": "the Materials Project"}], "energy_above_that_mixture_meV_per_atom": 17}, "structure": {"cell": {"a": 4.353, "c": 10.157}, "sites": [["La", "2c", "1/3", "2/3", 0.25], ["Pt", "4f", "1/3", "2/3", 0.5649], ["Al", "2a", 0, 0, 0]], "relaxed_in": "r²SCAN", "before_relaxation": {"source": "a calculated one from the Alexandria database", "space_group": "P6_3/mmc", "cell": {"a": 4.393, "c": 10.015}, "sites": [["La", "2c", "1/3", "2/3", 0.25], ["Pt", "4f", "1/3", "2/3", 0.5672], ["Al", "2a", 0, 0, 0]]}}, "notes_on_the_results": {"notes": ["The crystal lies 35 meV per atom above another structure of this formula, one from OQMD in space group Pnma. That structure has a formation energy of −1.230 eV per atom and 20.8 Å³ per atom, and is listed with 16 atoms in its primitive cell. On its own mesh of k-points, that structure's gap is zero in r²SCAN.", "No lower state came from starting with parallel or opposed spins."]}, "run_times": {"relaxation_and_ground_state": ["The learned potential PET-MAD, first guess at the structure, which DFT may not use (8 atoms): 11 s on 4 vCPUs (AMD EPYC).", "Our DFT code, r²SCAN single point, 7 runs (8 atoms): from 7 s (256 k-points, light settings) to 24 s (256 k-points, spin-polarised, light settings) on 4 vCPUs (Intel Xeon), summing to 93 s.", "Our DFT code, r²SCAN single point, 3 runs (16 atoms, 128 k-points, spin-polarised, light settings): 13 to 21 s each on 16 vCPUs (Intel Xeon), summing to 52 s.", "Our DFT code, r²SCAN relaxation (8 atoms, 324 k-points, 5 steps): 27 s on 4 vCPUs (Intel Xeon).", "Our DFT code, r²SCAN relaxation (8 atoms, 720 k-points, 4 steps): 19 s on 16 vCPUs (Intel Xeon).", "Our DFT code, r²SCAN single point with band energies (8 atoms, 324 k-points, bands at 128 k-points): 29 s on 4 vCPUs (Intel Xeon).", "Our DFT code, r²SCAN single point with density of states (8 atoms, 147 k-points, 1,176-point k-mesh for the density of states): 12 s on 4 vCPUs (Intel Xeon).", "Our DFT code, r²SCAN+SOC single point with density of states (8 atoms, 147 k-points, 1,176-point k-mesh for the density of states): 18 s on 16 vCPUs (Intel Xeon).", "Together these used 35 vCPU-minutes."]}}